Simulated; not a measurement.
{"formula": "CrSe", "space_group": "P6_3/mmc", "property": "plasma frequency and Fermi velocity", "method": {"name": "r²SCAN", "program": "The DFT code and BoltzTraP2 26.3.1", "known_error": "In our tests on 28 metals, its plasma frequencies missed the measured ones by 13% in the median and were mostly too high, most of all in the magnets Fe and FeSn, at 1.7 and 2.6 times the measured."}, "notes": ["BoltzTraP2 interpolated the bands from 3600 irreducible k-points. The sums over the Fermi surface are at 300 K, without spin–orbit coupling. The plasma frequency is Drude's, unscreened. All electrons are taken to have one mean free path λ, which isn't calculated. Correlations that make electrons heavier are left out.", "These are the figures of the magnetic order that is given, and can change much with that order.", "The remaining notes are on the crystal's structure and ground state.", "A real form can lie above another if it is made at high pressure or temperature. DFT can also misrank two forms, as r²SCAN puts rutile above anatase, and hcp Co above bcc.", "Without a U, r²SCAN can turn an insulating sulfide or selenide with moments into a metal, as r²SCAN did GaV₄S₈ in our tests, though most such metals had no gap in HSE06 either.", "r²SCAN can give a metal moments that are too large, or that the real one lacks, and can choose the wrong order.", "r²SCAN's large moments on Cr made several metals' volumes over 5% too large in our tests.", "r²SCAN puts the magnetic metals Cr, Fe and Co too low in energy beside many of their compounds, so this crystal's energy above the hull may be too high."], "caution": "The crystal's structure or ground state is in some doubt; see the notes after the results.", "structure": {"cell": {"a": 3.779, "c": 6.226}, "sites": [["Cr", "2a", 0, 0, 0], ["Se", "2c", "1/3", "2/3", 0.25]], "relaxed_in": "r²SCAN", "starting_structure": "a measured one from the Crystallography Open Database"}, "values": {"plasma_frequency_eV": 2.74, "rms_fermi_velocity_1e5_m_per_s": 4.16, "resistivity_times_mean_free_path_1e-16_ohm_m2": 30.6, "lowest_plasma_frequency_eV": 2.19, "highest_plasma_frequency_eV": 3.58, "resistivity_times_mean_free_path_along_best_axis_1e-16_ohm_m2": 18.5, "resistivity_times_mean_free_path_along_worst_axis_1e-16_ohm_m2": 45.5, "spin_polarisation_of_current_percent": 100}, "ground_state": {"method": "r²SCAN", "program": "dft", "energy_above_hull_meV_per_atom": 38, "magnetic_order": "ferromagnetic"}, "notes_on_the_results": {"notes": ["The plasma frequency is 2.19 eV in the ab plane and 3.58 along c, with a root mean square of 2.74.", "The resistivity times λ is 45.5 × 10⁻¹⁶ Ω m² in the ab plane and 18.5 along c, with a harmonic mean of 30.6.", "The mean plasma frequency is 2.74 eV for the majority spin and 0.00 eV for the minority spin, which add in squares. In these sums the two spins have 0.32 and 0.00 states per eV and atom. With one relaxation time, the current's spin polarisation is 100%, in favour of the majority spin.", "The remaining notes are on the crystal's structure and ground state.", "Its volume ends 7% larger than in the measured structure from which it began, which is beyond the usual error.", "Another structure of this formula, one built by analogy with a form of MnSe, in space group Fm-3m, lies 9 meV per atom below the crystal.", "The Cr ions lie on a symmetry axis and, by a rough count from the net moment, may have their d level partly filled, and no run started from a Jahn–Teller distortion that alternates from ion to ion. So r²SCAN could have missed a gap that needs such a distortion, or an order of the orbitals or charges."]}, "run_times": {"this_property": ["r²SCAN single point with band energies, 13 runs (4 atoms, 4,400 k-points, spin-polarised): from 10 s (bands at 95 k-points) to 20 s (bands at 900 k-points) on 16 vCPUs (AMD EPYC), summing to 3.0 min.", "BoltzTraP2, band interpolation and Boltzmann transport, 4 runs (4 atoms, 5 bands): from 5 s (95 irreducible k-points) to 17 s (1,254 irreducible k-points) on 4 vCPUs (AMD EPYC), summing to 35 s.", "BoltzTraP2, band interpolation and Boltzmann transport (4 atoms, 5 bands, 3,600 irreducible k-points): 92 s on 32 vCPUs (AMD EPYC).", "Together these used 1.7 vCPU-hours."]}}